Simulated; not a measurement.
{"conductor": "Mo (bcc)", "boundary": "Σ5 (001) twist boundary", "disorientation_deg": 36.9, "guest": "Sn", "series": ["The resistance that guests add to the Σ5 (001) twist boundary of Mo (bcc)", "The resistance that Sn adds to conductors' grain boundaries"], "method": "Landauer transmission at zero bias between two semi-infinite perfect crystals, from plane-wave PAW DFT in our DFT code, in r²SCAN, PBEsol and LAK (the meta-GGA of Lebeda, Aschebrock and Kümmel), all on one structure. The junction's potential comes from a slab of 166 atoms, with about 15 Å or more of each crystal, k-points that span 38 Å or more, a Gaussian smearing of 0.1 eV and no search for lower electronic states. Each crystal's potential comes from a bulk run of its own. The plane waves fade out smoothly around 450 eV in r²SCAN, 300 eV in PBEsol and 570 eV in LAK. The conductance per area, G, is averaged over the electrons' energies at 300 K, with the atoms at rest, and is summed over 610 inequivalent k-points in r²SCAN, which the program refined. With G₁ and G₂ the perfect crystals' ballistic conductances, the specific resistance is 1/G − (1/G₁ + 1/G₂)/2, a formula that takes the arriving electrons' directions to be randomised. 1 fΩ m² is 10⁻¹⁵ Ω m². Those sizes and methods are of the cell with 2.01 guests per nm². The clean boundary has the same cutoffs, in its own repeat.", "structure_found_by": "The clean boundary is flat, ordered and at 0 K. 1,030 trials on interatomic potentials, ranked by the learned potential PET-MAD, proposed its forms. r²SCAN relaxed the best in a periodic bicrystal, whose boundaries are about 13 Å apart, and this is the lowest that ended soundly, or the simplest that ties with it. It was then set between two perfect crystals at r²SCAN's lattice, which were held at the offset of that bicrystal's grains, and r²SCAN relaxed the 21 Å between them again, in a slab with about 7 Å or more of each. At 1.01 guests per nm², a learned potential proposed the guest's sites, r²SCAN relaxed 9 of them, and the lowest sound one was taken. Each denser cell starts from that site in a smaller repeat, with no new search, so it needn't be the lowest form at its coverage, and whether it would form wasn't calculated. Every cell was relaxed as a bicrystal with guests at one of its two boundaries, whose grains could part and slide, and then between perfect crystals as the clean one was. The guests are an ordered array, and not a random one. The dilute guest had no moment over 0.1 μB, so no cell has spin.", "tests": "On 15 ordered grain boundaries in 11 conductors, 25 Å of each crystal in the slab changed the resistance by at most 0.5%. Relaxing a region about 10 Å thicker around each of those boundaries changed its resistance by at most 2%. As a second code, SIESTA with TBtrans repeated 200 of our smaller ordered boundaries in PBEsol, on the same structures and by the same formula. Of those, 95 had a guest, and 183 were drawn at random. It gave no result on 2 more. Our DFT code's whole resistance differed from SIESTA's by a median 1.3%, and by at most 20%. In seven null tests, in which the guest was the host's own atom in a shaken supercell, the resistance came within 1.5% of the clean boundary's, and our margin for a real change is twice that. Without the refined run, what the guests add in the main method moved by a median 0.2% of the clean boundary's resistance, and by at most 3%, in 51 cells of 19 cases. A null test at copper's coherent twin was then 3.6% off, so without that run the margin is 7% at a boundary that reflects under a tenth.", "lab_check": "We found no usable measurement of what a known amount of an impurity adds to a boundary's resistance. On elemental metals' clean boundaries this method missed its lab check, as in earlier studies, since real polycrystals resisted up to several times as much.", "the_dilute_site": {"about": "In r²SCAN, PBEsol and RPBE, on r²SCAN's structures, scaled to each method's lattice, at a fixed length and at 0 K. A negative energy favours the boundary over the guest's lowest site in the bulk. In 20 tests, twice the area moved such an energy by about 0.04 eV on average (3 to 6% of the mean size), and by 0.2 eV at most. The lab check above isn't of these energies.", "sort": "in place of Mo", "distance_from_the_boundary's_plane_A": 0.0, "segregation_energy_eV": {"r²SCAN": -0.72, "PBEsol": -0.69, "RPBE": -0.72}}, "by_coverage": [{"guests_per_nm2": 1.01, "guests'_spacing_along_their_rows_and_between_those_A": [10.0, 9.9], "doubts": ["Some of these results are doubtful; see the notes after them."], "results": {"r²SCAN": {"specific_resistance_fOhm_m2": 1.12, "conductance_per_fOhm_m2": 0.5171, "perfect_crystal's_ballistic_conductance_per_fOhm_m2": 1.24, "percent_of_channels_reflected": 58.2, "percent_that_must_reflect_for_want_of_a_channel_at_the_same_wavevector_of_this_cell": 4.0, "program's_estimate_of_the_k_sum's_error_in_the_conductance_percent": 0.6}, "PBEsol": {"specific_resistance_fOhm_m2": 1.08, "conductance_per_fOhm_m2": 0.5363, "perfect_crystal's_ballistic_conductance_per_fOhm_m2": 1.27, "percent_of_channels_reflected": 57.9, "percent_that_must_reflect_for_want_of_a_channel_at_the_same_wavevector_of_this_cell": 4.0, "program's_estimate_of_the_k_sum's_error_in_the_conductance_percent": 0.7}, "LAK": {"specific_resistance_fOhm_m2": 1.19, "conductance_per_fOhm_m2": 0.4938, "perfect_crystal's_ballistic_conductance_per_fOhm_m2": 1.2, "percent_of_channels_reflected": 58.7, "percent_that_must_reflect_for_want_of_a_channel_at_the_same_wavevector_of_this_cell": 3.0, "program's_estimate_of_the_k_sum's_error_in_the_conductance_percent": 0.7}}, "clean_boundary's_specific_resistance_fOhm_m2": {"r²SCAN": 1.12, "PBEsol": 1.07, "LAK": 1.19}, "added_resistance_fOhm_m2": {"r²SCAN": 0.01, "PBEsol": 0.01, "LAK": 0.0}, "added_as_percent_of_the_clean": {"r²SCAN": 1, "PBEsol": 1, "LAK": 0}, "agreement": "The change is within our margin of 3% in every method.", "in_r²SCAN": {"guest's_neighbours_within_1.25_times_its_shortest_bonds_A": {"Mo": [2.76, 2.76, 2.9, 2.9, 2.92, 2.92, 2.95, 2.95, 3.04, 3.04, 3.26, 3.26]}, "widening_over_the_clean_boundary_A": 0.05, "grains'_slide_from_the_start_A": 0.01, "largest_change_in_a_distance_under_3.5_A_from_the_start_A": 0.02, "guest's_Bader_charge_e": -0.18}, "notes_on_the_results": {"doubts": ["In r²SCAN and PBEsol and LAK this cell or the clean one lacks the second, refined self-consistent run, so their difference is less sure.", "In the transmission's longer slab r²SCAN leaves a force of 0.12 eV/Å on a relaxed atom."]}}, {"guests_per_nm2": 2.01, "guests'_spacing_along_their_rows_and_between_those_A": [7.0, 7.1], "doubts": ["Some of these results are doubtful; see the notes after them."], "results": {"r²SCAN": {"specific_resistance_fOhm_m2": 1.22, "conductance_per_fOhm_m2": 0.4933, "perfect_crystal's_ballistic_conductance_per_fOhm_m2": 1.23, "percent_of_channels_reflected": 60.0, "percent_that_must_reflect_for_want_of_a_channel_at_the_same_wavevector_of_this_cell": 7.0, "program's_estimate_of_the_k_sum's_error_in_the_conductance_percent": 0.8}, "PBEsol": {"specific_resistance_fOhm_m2": 1.15, "conductance_per_fOhm_m2": 0.5167, "perfect_crystal's_ballistic_conductance_per_fOhm_m2": 1.27, "percent_of_channels_reflected": 59.4, "percent_that_must_reflect_for_want_of_a_channel_at_the_same_wavevector_of_this_cell": 7.0, "program's_estimate_of_the_k_sum's_error_in_the_conductance_percent": 0.6}, "LAK": {"specific_resistance_fOhm_m2": 1.29, "conductance_per_fOhm_m2": 0.4695, "perfect_crystal's_ballistic_conductance_per_fOhm_m2": 1.2, "percent_of_channels_reflected": 60.7, "percent_that_must_reflect_for_want_of_a_channel_at_the_same_wavevector_of_this_cell": 6.0, "program's_estimate_of_the_k_sum's_error_in_the_conductance_percent": 0.7}}, "clean_boundary's_specific_resistance_fOhm_m2": {"r²SCAN": 1.12, "PBEsol": 1.07, "LAK": 1.19}, "added_resistance_fOhm_m2": {"r²SCAN": 0.1, "PBEsol": 0.08, "LAK": 0.1}, "added_as_percent_of_the_clean": {"r²SCAN": 9, "PBEsol": 8, "LAK": 9}, "agreement": "All 3 methods with a value have it raise the resistance, by 8% to 9%.", "in_r²SCAN": {"guest's_neighbours_within_1.25_times_its_shortest_bonds_A": {"Mo": [2.77, 2.77, 2.9, 2.92, 2.92, 2.92, 2.95, 2.97, 3.05, 3.05, 3.23, 3.27]}, "widening_over_the_clean_boundary_A": 0.1, "grains'_slide_from_the_start_A": 0.03, "largest_change_in_a_distance_under_3.5_A_from_the_start_A": 0.08, "guest's_Bader_charge_e": -0.15}, "notes_on_the_results": {"doubts": ["In r²SCAN and PBEsol and LAK this cell or the clean one lacks the second, refined self-consistent run, so their difference is less sure.", "In the transmission's longer slab r²SCAN leaves a force of 0.12 eV/Å on a relaxed atom."]}}], "the_boundary": {"about": "In r²SCAN, for the clean boundary in the periodic bicrystal. A bond joins atoms within 3.8 Å. An atom is disturbed if its neighbours lie, as a root mean square, over a tenth of the shortest bond from their places in either grain.", "lattice_constants_A": [3.151, 3.151, 3.151], "energy_J_m2": 2.285, "excess_volume_A3_per_A2": 0.18, "repeat's_area_A2": 49.6, "the_boundary's_plane_is": "no mirror or glide plane", "disturbed_atoms_per_nm2": 36.3, "net_bonds_missing_per_nm2": 8.1, "shortest_distances_A": {"bicrystal": {"Mo–Mo": 2.51}, "bulk": {"Mo–Mo": 2.73}}}, "structure_at_2.01_guests_per_nm2": {"guest's_place_among_the_atoms_between_counted_from_0": 32, "repeat_in_the_plane_A": [[4.9818, -4.9818, 0.0], [4.9818, 4.9818, 0.0]], "lower_crystal": {"fills_the_heights_below_A": 2.611, "vectors_A": [[2.9891, -0.9964, 0.0], [0.9964, 2.9891, 0.0], [-1.9927, -0.9964, 1.5754]], "atoms_A": [["Mo", 1.494, -0.493, 6.55]]}, "atoms_between_A": [["Mo", 5.479, 1.498, 3.403], ["Mo", 1.494, -0.495, 3.404], ["Mo", 2.492, 2.495, 3.407], ["Mo", 8.468, 0.504, 3.407], ["Mo", 4.485, -1.49, 3.403], ["Mo", 3.486, 0.506, 4.964], ["Mo", 4.484, 3.493, 4.975], ["Mo", 5.48, -3.48, 4.962], ["Mo", 6.476, -0.493, 4.975], ["Mo", 2.494, -2.485, 4.966], ["Mo", 1.487, -0.49, 6.555], ["Mo", 4.483, -1.49, 6.548], ["Mo", 2.491, 2.499, 6.562], ["Mo", 5.479, 1.499, 6.555], ["Mo", 8.467, 0.499, 6.563], ["Mo", 5.475, -3.487, 8.098], ["Mo", 3.481, 0.51, 8.1], ["Mo", 2.495, -2.486, 8.106], ["Mo", 4.483, 3.483, 8.146], ["Mo", 6.477, -0.486, 8.159], ["Mo", 1.485, -0.505, 9.674], ["Mo", 4.502, -1.502, 9.675], ["Mo", 5.481, 1.494, 9.693], ["Mo", 7.491, -2.45, 9.709], ["Mo", 8.458, 0.471, 9.714], ["Mo", 5.471, -3.455, 11.119], ["Mo", 3.456, 0.426, 11.14], ["Mo", 2.587, -2.441, 11.19], ["Mo", 4.603, 3.337, 11.346], ["Mo", 6.305, -0.361, 11.425], ["Mo", 7.395, -2.293, 12.732], ["Mo", 8.473, 0.24, 12.739], ["Sn", 1.352, -0.136, 13.155], ["Mo", 4.627, -1.994, 13.225], ["Mo", 6.75, 1.982, 13.533], ["Mo", 4.193, 0.899, 13.549], ["Mo", 6.128, -0.153, 14.882], ["Mo", 4.863, 3.072, 14.946], ["Mo", 4.051, -3.911, 15.101], ["Mo", 1.95, 1.948, 15.156], ["Mo", 3.05, -1.021, 15.151], ["Mo", 6.972, 1.962, 16.579], ["Mo", 4.048, 0.989, 16.586], ["Mo", 7.991, -1.021, 16.598], ["Mo", 4.996, -1.994, 16.617], ["Mo", 1.016, -0.032, 16.613], ["Mo", 6.014, -0.019, 18.139], ["Mo", 5.0, 2.968, 18.15], ["Mo", 4.015, -4.001, 18.188], ["Mo", 2.028, 1.968, 18.192], ["Mo", 3.015, -1.021, 18.19], ["Mo", 6.999, 1.969, 19.728], ["Mo", 7.998, -1.019, 19.737], ["Mo", 4.017, 0.976, 19.731], ["Mo", 5.01, -2.014, 19.744], ["Mo", 1.027, -0.027, 19.737], ["Mo", 6.007, -0.021, 21.319], ["Mo", 5.011, 2.969, 21.319], ["Mo", 4.015, -4.003, 21.327], ["Mo", 3.019, -1.016, 21.329], ["Mo", 2.024, 1.971, 21.328], ["Mo", 5.009, -2.013, 22.89], ["Mo", 4.013, 0.976, 22.887], ["Mo", 7.998, -1.018, 22.89], ["Mo", 7.003, 1.971, 22.886], ["Mo", 1.022, -0.022, 22.889]], "upper_crystal": {"fills_the_heights_above_A": 23.682, "vectors_A": [[2.9891, 0.9964, 0.0], [-0.9964, 2.9891, 0.0], [-0.9964, -1.9927, 1.5754]], "atoms_A": [["Mo", 7.003, 1.972, 19.743]]}}, "run_times": ["r²SCAN relaxation between two leads, in our DFT code (106 atoms): 16 s on one H200.", "r²SCAN relaxation of a bicrystal and its third vector, in our DFT code, 4 runs (82 to 164 atoms): 43 to 1,228 s each on 32 vCPUs (AMD EPYC, AMD EPYC 9755, Intel Xeon).", "r²SCAN relaxation between two leads, in our DFT code, 2 runs (106 to 212 atoms): 453 to 1,254 s each on 32 vCPUs (AMD EPYC, Intel Xeon).", "r²SCAN transmission in our DFT code, 2 runs (166 to 332 atoms): 189 to 699 s each on one H100.", "PBEsol transmission in our DFT code, 2 runs (166 to 332 atoms): 218 to 539 s each on one H100.", "LAK transmission in our DFT code, 2 runs (166 to 332 atoms): 234 to 789 s each on one H100.", "r²SCAN transmission in our DFT code (166 atoms): 4,591 s on 32 vCPUs (AMD EPYC 9755).", "PBEsol transmission in our DFT code (166 atoms): 4,577 s on 32 vCPUs (AMD EPYC 9755).", "transmission in our DFT code, with no result as it stopped with an error: 3 s on one H100.", "LAK transmission in our DFT code (166 atoms): 3,761 s on 32 vCPUs (Intel Xeon)."]}